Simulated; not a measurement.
{"formula": "Y2Pt3AgGe4", "space_group": "P-4m2", "property": "electric field gradients and quadrupole couplings", "method": {"name": "r²SCAN", "program": "dft", "known_error": "These runs use's own PAW data, which differ from the ground state's."}, "notes": ["The gradients are for atoms at rest. Vzz is the tensor's principal value of largest size. A coupling is the size of eQVzz/h, for the isotope's tabulated quadrupole moment Q (Stone, IAEA, INDC(NDS)-0833, 2021). A site's number counts its element's sites in the structure's order.", "Spin–orbit coupling is left out, which can move the gradients at and beside Pt. In our tests it moved some heavy elements' by next to nothing, and Bi's in Bi₂Se₃ by over half."], "caution": "Some of these results are doubtful; see the notes after them.", "values": {"sites": {"Y": {"Vzz_1e21_V_per_m2": 2.66, "asymmetry": 0.34}, "Pt1": {"Vzz_1e21_V_per_m2": -8.25, "asymmetry": 0.0, "Vzz_axis": "along c"}, "Pt2": {"Vzz_1e21_V_per_m2": -2.22, "asymmetry": 0.29, "Vzz_axis": "along c (towards a neighbouring Ge)"}, "Ag": {"Vzz_1e21_V_per_m2": -0.09, "asymmetry": 0.0}, "Ge1": {"Vzz_1e21_V_per_m2": -5.0, "asymmetry": 0.0, "isotope": "73Ge", "quadrupole_coupling_size_MHz": 23.7, "highest_NQR_line_MHz": 3.95}, "Ge2": {"Vzz_1e21_V_per_m2": -5.04, "asymmetry": 0.0, "isotope": "73Ge", "quadrupole_coupling_size_MHz": 23.9, "highest_NQR_line_MHz": 3.98}, "Ge3": {"Vzz_1e21_V_per_m2": 1.24, "asymmetry": 0.04, "isotope": "73Ge", "quadrupole_coupling_size_MHz": 5.89, "highest_NQR_line_MHz": 0.981}}}, "structure": {"cell": {"a": 4.274, "c": 10.251}, "sites": [["Y", "2g", 0, 0.5, 0.2512], ["Pt", "1a", 0, 0, 0], ["Pt", "2g", 0, 0.5, 0.6244], ["Ag", "1b", 0.5, 0.5, 0], ["Ge", "1c", 0.5, 0.5, 0.5], ["Ge", "1d", 0, 0, 0.5], ["Ge", "2g", 0, 0.5, 0.8605]], "relaxed_in": "r²SCAN", "starting_structure": "a calculated one from the Alexandria database"}, "ground_state": {"method": "r²SCAN", "program": "dft", "energy_above_hull_meV_per_atom": 44, "magnetic_order": "none"}, "notes_on_the_results": {"notes": ["At Pt2, a coarser mesh of k-points changes the gradient by 17%.", "By Löwdin's projections in the DFT code, Pt1's d orbitals hold 9.05 electrons, and dxy + dx²−y² − (dxz + dyz)/2 − dz² is +0.04, with z along the axis of Vzz; Pt2's d orbitals hold 8.95 electrons, and dxy + dx²−y² − (dxz + dyz)/2 − dz² is −0.04, with z along the axis of Vzz. These counts move charge from anions to cations, so they compare only between sites with like neighbours, and to about 0.03 electron. A positive imbalance makes Vzz more positive, but uneven p orbitals, which aren't counted, often outweigh it.", "The gradient at Pt1 and Pt2 is what is left of large parts that cancel.", "At Y, Ag, Ge1, Ge2 and Ge3, a coarser mesh of k-points may change the gradient by up to a quarter, or by 0.04 × 10²¹ V/m² where it is small.", "We haven't compared a gradient at Pt1 and Pt2 with measurement, so the known error doesn't cover it."]}, "run_times": {"this_property": ["r²SCAN single point with electric field gradients (10 atoms, 2,250 k-points): 3.0 min on 4 vCPUs (Intel Xeon).", "r²SCAN single point with electric field gradients on a coarser k-mesh as a check (10 atoms, 968 k-points): 93 s on 4 vCPUs (Intel Xeon).", "r²SCAN single point (10 atoms, 486 k-points): 45 s on 4 vCPUs (AMD EPYC).", "Together these used 21 vCPU-minutes."]}}